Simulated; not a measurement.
{"material": "amorphous Si₆₇Ca₁₉Al₁₄ oxide", "family": "silicate glasses and oxynitrides", "design": {"base": "Si", "second": "Al", "second_percent": 14, "third": "Ca", "third_percent": 19, "fourth": null, "fourth_percent": 0, "nitrogen": 0}, "nominal_atomic_percent": {"Al": 5.11, "Ca": 6.93, "O": 63.5, "Si": 24.45}, "method": "One cell of this glass, which learned potentials quenched from the melt and DFT then relaxed. One cell's values scatter about the glass's. Springs kept the hot anions from pairing. So fast a quench leaves more disorder than a real glass has, and the composition may really crystallise or unmix. VASP then calculated the cells in r²SCAN+rVV10 at one k-point, without spin. A cell counts as relaxed if no force is over 0.15 eV/Å. A learned potential proposes how the ions follow a strain or a field, and directions in which it slides are pinned. That can leave one cell's modulus a fifth too high. The moduli are Voigt's averages, an upper bound. Neighbours are counted within 1.32 times the cation's usual distance to its three nearest anions, and their means are over the cations. The mean bond length averages each kind of bond's median. The formation energy is from the elements' crystals and molecules, whose runs had their own cutoff and k-meshes, with no correction. The electrons' responses are plain r²SCAN's. The spectrum is of independent electrons on a finer mesh, with the empty bands raised by HSE06's shift. Tauc's line is fitted where α is 30,000 to 200,000 per cm, and no gap is given where it ends well below the cells' lowest transitions. The index is at 633 nm, from ε∞ in a finite field, with that spectrum's dispersion.", "check_against_measurements": {"summary": "Against measurements on dense films and bulk glasses of oxides and oxynitrides, this method's mean error, and its root-mean-square error in a change, were: density 1% low and 5% (45 cases); Young's modulus 18% low and 21% (29 cases); index 1% high and 3% (34 cases); dielectric constant κ 3% low and 37% (76 cases); Tauc gap 13% low and 23% (31 cases, and 1 with no value). Over amorphous materials of all sorts, they were 1% high and 2% for 50 bond lengths, and 1% high and 13% for 53 coordination numbers. No formation energy or thermal conductivity was compared.", "properties": {"density": {"bar": "met", "least_change_taken_as_resolved": "12%"}, "Young's modulus": {"bar": "missed, with an error in a change of 21% (23% among films), against a bar of 11% and 64% for predicting no change", "least_change_taken_as_resolved": "26%"}, "refractive index": {"bar": "missed, with an error in a change of 4.1% among films, against a bar of 3.5% and 19% for predicting no change", "least_change_taken_as_resolved": "7%"}, "dielectric constant κ": {"bar": "missed, with an error in a change of 37% (45% among films), against a bar of 15% and 90% for predicting no change", "least_change_taken_as_resolved": "57%"}, "Tauc gap": {"bar": "missed, with an error in a change of 23%, against a bar of 9% and 39% for predicting no change", "least_change_taken_as_resolved": "26%"}, "mean bond length": {"bar": "missed, with an error in a change of 2.7% among films, against a bar of 2% and 22% for predicting no change", "least_change_taken_as_resolved": "4%"}, "mean coordination number": {"bar": "missed, with an error in a change of 13% (15% among films), against a bar of 10% and 69% for predicting no change", "least_change_taken_as_resolved": "17%"}}}, "atoms_in_the_cell": {"Al": 4, "Ca": 7, "O": 63, "Si": 25}, "density_g_per_cm3": 2.487, "youngs_modulus_gpa": 65.969, "mean_coordination": 4.306, "mean_bond_length_angstrom": 1.835, "formation_energy_ev_per_atom": -3.081, "static_dielectric_constant": 6.02, "refractive_index": 1.541, "tauc_gap_ev": 6.701, "bulk_modulus_gpa": 46.69, "shear_modulus_gpa": 26.085, "electronic_dielectric_constant": 2.344, "hse06_gap_between_levels_at_gamma_ev": 5.559, "failures": [], "structure_from_the_learned_potential": {"cubic_cell_side_angstrom": 11.255, "positions_angstrom": {"Al": [[4.245, 4.644, 4.82], [11.205, 3.072, 6.907], [6.526, 1.159, 5.287], [5.958, 8.361, 5.704]], "Ca": [[5.728, 1.459, 9.507], [6.009, 7.413, 2.866], [6.137, 9.035, 9.834], [7.683, 1.637, 1.787], [11.032, 2.272, 2.969], [9.308, 6.992, 4.831], [9.107, 0.884, 8.976]], "O": [[5.216, 10.215, 1.812], [5.188, 1.58, 6.307], [1.073, 9.707, 2.264], [3.4, 10.653, 3.546], [7.403, 2.517, 8.584], [1.467, 6.33, 4.864], [2.918, 0.051, 0.83], [0.026, 5.824, 9.507], [3.615, 2.075, 8.262], [0.186, 2.241, 5.366], [2.374, 6.844, 10.146], [0.261, 4.715, 6.516], [0.998, 2.361, 8.108], [2.975, 4.553, 6.022], [0.349, 10.973, 6.325], [8.848, 6.54, 10.567], [1.803, 7.308, 2.435], [10.505, 7.815, 3.194], [2.347, 2.012, 10.416], [4.042, 3.338, 3.673], [6.567, 5.114, 11.213], [3.908, 8.635, 8.965], [6.736, 3.903, 2.263], [6.029, 2.448, 0.257], [7.455, 11.185, 6.127], [1.543, 9.266, 4.764], [1.661, 9.43, 10.277], [0.008, 8.071, 0.61], [9.302, 3.462, 2.196], [1.996, 9.193, 7.342], [5.866, 4.747, 5.3], [1.11, 0.464, 3.901], [9.661, 2.557, 7.47], [3.782, 8.767, 0.266], [7.128, 7.415, 4.836], [4.06, 10.782, 7.457], [9.113, 1.335, 11.105], [9.33, 6.99, 8.009], [6.657, 8.881, 7.267], [10.774, 8.622, 9.272], [7.451, 2.57, 4.881], [3.917, 6.167, 3.797], [7.155, 10.912, 8.828], [5.509, 9.247, 4.201], [10.535, 10.475, 11.02], [2.565, 1.123, 5.987], [8.151, 6.021, 1.837], [2.04, 4.748, 2.705], [2.293, 4.346, 9.266], [5.047, 10.842, 10.553], [5.935, 0.561, 3.726], [0.458, 1.26, 0.82], [9.696, 0.519, 2.205], [8.009, 4.476, 6.697], [10.9, 8.411, 6.519], [9.084, 9.777, 7.687], [6.729, 7.722, 0.419], [8.304, 4.921, 4.172], [4.306, 4.287, 1.202], [2.427, 2.433, 1.782], [1.855, 6.365, 7.612], [9.07, 4.535, 9.023], [4.313, 8.271, 6.363]], "Si": [[7.319, 4.125, 5.274], [0.419, 8.171, 2.206], [3.614, 9.199, 7.434], [2.273, 2.739, 8.975], [3.267, 3.707, 2.34], [1.839, 10.3, 3.538], [1.614, 5.822, 9.122], [5.018, 10.538, 3.4], [5.863, 3.915, 0.838], [7.502, 10.241, 7.402], [2.884, 8.371, 10.225], [7.575, 6.376, 0.315], [8.428, 3.52, 7.935], [0.889, 9.432, 6.217], [9.994, 8.464, 7.891], [3.846, 1.076, 6.954], [1.669, 5.461, 6.243], [8.224, 4.552, 2.576], [2.061, 1.399, 0.603], [9.674, 5.974, 9.29], [0.116, 9.145, 10.677], [4.209, 10.357, 0.542], [1.065, 0.917, 5.475], [10.214, 0.54, 0.695], [2.313, 6.193, 3.463]]}}, "structure_relaxed_by_dft": {"cubic_cell_side_angstrom": 11.19, "positions_angstrom": {"Al": [[4.227, 4.624, 4.821], [11.134, 3.056, 6.889], [6.536, 1.168, 5.219], [5.869, 8.272, 5.66]], "Ca": [[5.682, 1.42, 9.491], [5.861, 7.543, 2.751], [6.149, 8.936, 9.719], [7.64, 1.623, 1.837], [11.024, 2.317, 2.921], [9.187, 7.039, 4.723], [9.071, 0.84, 8.939]], "O": [[5.203, 10.065, 1.848], [5.152, 1.536, 6.181], [1.106, 9.671, 2.199], [3.386, 10.73, 3.5], [7.32, 2.469, 8.531], [1.431, 6.321, 4.853], [2.954, 0.043, 0.837], [0.02, 5.755, 9.49], [3.621, 2.04, 8.179], [0.174, 2.256, 5.337], [2.35, 6.783, 10.143], [0.246, 4.705, 6.539], [0.994, 2.312, 8.074], [2.948, 4.549, 6.012], [0.286, 10.893, 6.253], [8.773, 6.559, 10.49], [1.797, 7.266, 2.405], [10.446, 7.833, 3.157], [2.412, 1.992, 10.357], [4.012, 3.312, 3.685], [6.529, 5.09, 11.169], [3.887, 8.564, 8.933], [6.694, 3.907, 2.287], [5.983, 2.421, 0.3], [7.444, 11.107, 6.033], [1.59, 9.241, 4.708], [1.666, 9.397, 10.218], [0.008, 8.011, 0.577], [9.264, 3.464, 2.189], [1.962, 9.162, 7.304], [5.839, 4.706, 5.323], [1.064, 0.484, 3.848], [9.602, 2.527, 7.464], [3.751, 8.672, 0.316], [7.004, 7.38, 4.7], [4.073, 10.681, 7.396], [9.014, 1.318, 11.061], [9.288, 6.894, 7.943], [6.605, 8.806, 7.196], [10.75, 8.551, 9.171], [7.475, 2.576, 4.866], [3.889, 6.135, 3.785], [7.125, 10.835, 8.741], [5.421, 9.304, 4.281], [10.428, 10.402, 10.921], [2.526, 1.068, 5.947], [8.133, 6.015, 1.833], [1.993, 4.708, 2.726], [2.303, 4.311, 9.191], [5.077, 10.711, 10.511], [5.97, 0.624, 3.621], [0.464, 1.223, 0.759], [9.666, 0.522, 2.222], [7.989, 4.469, 6.704], [10.846, 8.316, 6.421], [9.032, 9.666, 7.599], [6.662, 7.701, 0.433], [8.282, 4.929, 4.175], [4.258, 4.268, 1.213], [2.384, 2.407, 1.792], [1.837, 6.375, 7.599], [8.984, 4.468, 9.061], [4.245, 8.13, 6.344]], "Si": [[7.307, 4.126, 5.275], [0.429, 8.144, 2.162], [3.578, 9.109, 7.397], [2.29, 2.704, 8.911], [3.23, 3.677, 2.354], [1.845, 10.286, 3.481], [1.603, 5.781, 9.095], [4.998, 10.553, 3.395], [5.819, 3.898, 0.866], [7.466, 10.164, 7.311], [2.867, 8.305, 10.195], [7.526, 6.362, 0.328], [8.364, 3.484, 7.932], [0.881, 9.37, 6.145], [9.955, 8.365, 7.804], [3.835, 1.033, 6.876], [1.645, 5.461, 6.237], [8.187, 4.554, 2.58], [2.071, 1.371, 0.595], [9.609, 5.913, 9.254], [0.113, 9.092, 10.584], [4.218, 10.248, 0.559], [1.021, 0.909, 5.43], [10.14, 0.525, 0.695], [2.283, 6.164, 3.46]]}}, "run_times": ["melt and quench on the learned potential PET-MAD-S 1.6 (with VASP's single points, to correct its pressure), 6 runs (99 to 104 atoms): 7,024 to 7,631 s each on 4 vCPUs (AMD EPYC).", "r²SCAN+rVV10 relaxation in VASP, 6 runs (99 to 104 atoms): 295 to 887 s each on 16 vCPUs (AMD EPYC, Intel Xeon).", "r²SCAN response to a field in VASP, 4 runs (99 to 104 atoms): 1,024 to 2,849 s each on 16 vCPUs (AMD EPYC, Intel Xeon).", "r²SCAN+rVV10 force constants in VASP, 4 runs (99 to 104 atoms): 738 to 905 s each on 16 vCPUs (AMD EPYC).", "r²SCAN+rVV10 elastic constants in VASP, 6 runs (99 to 104 atoms): 721 to 1,342 s each on 16 vCPUs (AMD EPYC, Intel Xeon).", "HSE06 levels in VASP, 4 runs (99 to 104 atoms): 138 to 331 s each on 16 vCPUs (AMD EPYC, Intel Xeon).", "r²SCAN optical spectrum in VASP, 4 runs (99 to 104 atoms): 390 to 1,128 s each on 16 vCPUs (AMD EPYC, Intel Xeon).", "r²SCAN response to a field in VASP (again, by damped steps, as the Born charges had missed their sum rule), 2 runs (99 to 101 atoms): 2,348 to 3,181 s each on 16 vCPUs (AMD EPYC)."]}